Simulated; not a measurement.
{"formula": "Ag2WS4", "space_group": "P-42m", "property": "second-order optical susceptibility", "method": {"name": "r²SCAN perturbation theory to third order, for the electrons at low frequency with the ions held, on the structure from r²SCAN+rVV10", "program": "The DFT code, with our own scripts for the figures over directions", "known_error": "In our tests on CdTe, ZnGeP₂, GaAs and ZnO, whose gaps in r²SCAN are under 1.5 eV, the largest entries were 1.2, 1.2, 1.35 and 3.2 times those measured with infrared light (ZnO's by Zu et al., arXiv:2304.14532), and a smaller entry was far rougher."}, "notes": ["The response has local fields but no excitons, and keeps r²SCAN's own gap, which is about 1.2 eV on its k-mesh, though a mesh can miss the band edges.", "d is half of χ⁽²⁾, in Voigt's notation with x, y and z along a, b and c. Symmetry, and Kleinman's at low frequency, gives the entries that aren't listed, and all change sign in the inverted crystal.", "A powder's d is Kurtz and Perry's root mean square over orientations, which ignores phase matching. The largest d is a size, without its sign.", "The values leave out spin–orbit coupling.", "The remaining notes are on the crystal's structure and ground state.", "r²SCAN+rVV10 puts Cu's and Ag's filled d levels too high, so such a compound's gap is typically 0.6 to 1.1 eV too narrow, and can close."], "values": {"powder_d_pm_per_V": 3.96, "largest_d_with_pump_and_harmonic_polarised_alike_pm_per_V": 5.41, "light_polarised_for_that_d": "at θ = 55° from z and φ = 45° from x", "d_pm_per_V": {"d14": 4.69}, "refractive_indices_for_light_polarised": {"across c": 2.307, "along c": 2.073}, "miller_ratio_pm_per_V": 0.063}, "structure": {"cell": {"a": 5.859, "c": 5.283}, "sites": [["Ag", "2e", 0.5, 0, 0], ["W", "1a", 0, 0, 0], ["S", "4n", 0.2129, 0.2129, 0.2614]], "relaxed_in": "r²SCAN+rVV10", "starting_structure": "a guess, made by putting other elements into another crystal's structure, and relaxing or resizing it with learned potentials"}, "ground_state": {"method": "r²SCAN+rVV10", "program": "dft", "energy_above_hull_meV_per_atom": 128, "magnetic_order": "none"}, "notes_on_the_results": {"notes": ["Miller's ratio is the powder's d over the cube of the mean linear susceptibility. The run bounds its own numerical error at 0.01 pm/V in an entry of d.", "The remaining notes are on the crystal's structure and ground state.", "Another structure of this formula, one built by analogy with a form of Cu₂WS₄, in space group I-42m, lies 21 meV per atom below the crystal."]}, "run_times": {"this_property": ["r²SCAN DFPT Raman tensors and χ⁽²⁾ with their ground state (7 atoms, 80 k-points, further k-points of its own for the field's response): 33 s on 16 vCPUs (AMD EPYC)."]}}